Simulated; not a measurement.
{"formula": "Co2Pt2GeSi", "space_group": "P4mm", "property": "plasma frequency and Fermi velocity", "method": {"name": "r²SCAN", "program": "The DFT code and BoltzTraP2 26.3.1", "known_error": "In our tests on 28 metals, its plasma frequencies missed the measured ones by 13% in the median and were mostly too high, most of all in the magnets Fe and FeSn, at 1.7 and 2.6 times the measured."}, "notes": ["BoltzTraP2 interpolated the bands from 250 irreducible k-points. The sums over the Fermi surface are at 300 K, without spin–orbit coupling. The plasma frequency is Drude's, unscreened. All electrons are taken to have one mean free path λ, which isn't calculated. Correlations that make electrons heavier are left out.", "These are the figures of the magnetic order that is given, and can change much with that order.", "The remaining notes are on the crystal's structure and ground state.", "r²SCAN puts the magnetic metals Cr, Fe and Co too low in energy beside many of their compounds, so one that has been made can seem unstable, most of all where that element is among its competing phases.", "r²SCAN can give a metal moments that are too large, or that the real one lacks, and can choose the wrong order."], "caution": "The crystal's structure or ground state is in some doubt; see the notes after the results.", "values": {"plasma_frequency_eV": 3.36, "rms_fermi_velocity_1e5_m_per_s": 3.39, "resistivity_times_mean_free_path_1e-16_ohm_m2": 16.4, "lowest_plasma_frequency_eV": 2.95, "highest_plasma_frequency_eV": 3.55, "resistivity_times_mean_free_path_along_best_axis_1e-16_ohm_m2": 14.1, "resistivity_times_mean_free_path_along_worst_axis_1e-16_ohm_m2": 24.6, "spin_polarisation_of_current_percent": -12}, "structure": {"cell": {"a": 3.592, "c": 6.123}, "sites": [["Co", "2c", 0.5, 0, 0], ["Pt", "1a", 0, 0, 0.3408], ["Pt", "1b", 0.5, 0.5, 0.6141], ["Ge", "1a", 0, 0, 0.744], ["Si", "1b", 0.5, 0.5, 0.2305]], "relaxed_in": "r²SCAN", "starting_structure": "a calculated one from the Open Quantum Materials Database"}, "ground_state": {"method": "r²SCAN", "program": "dft", "energy_above_hull_meV_per_atom": 119, "magnetic_order": "ferromagnetic", "kind_of_order_is_decided_in_this_method": false}, "notes_on_the_results": {"notes": ["The plasma frequency is 3.55 eV in the ab plane and 2.95 along c, with a root mean square of 3.36.", "The resistivity times λ is 14.1 × 10⁻¹⁶ Ω m² in the ab plane and 24.6 along c, with a harmonic mean of 16.4.", "The mean plasma frequency is 2.23 eV for the majority spin and 2.52 eV for the minority spin, which add in squares. In these sums the two spins have 0.07 and 0.43 states per eV and atom, with root-mean-square velocities of 6.04 and 2.74 × 10⁵ m/s. With one relaxation time, the current's spin polarisation is 12%, in favour of the minority spin.", "The remaining notes are on the crystal's structure and ground state.", "The magnetic order is undecided, since the lowest states are too close to rank with confidence."]}, "run_times": {"this_property": ["r²SCAN single point with band energies (6 atoms, 1,152 k-points, bands at 105 k-points, spin-polarised): 44 s on 4 vCPUs (AMD EPYC).", "r²SCAN single point with band energies, 2 runs (6 atoms, 1,152 k-points, spin-polarised): 19 s (bands at 250 k-points) and 26 s (bands at 320 k-points) on 16 vCPUs (AMD EPYC).", "BoltzTraP2, band interpolation and Boltzmann transport, 2 runs (6 atoms, 7 bands): 7 s (105 irreducible k-points) and 8 s (250 irreducible k-points) on 4 vCPUs (AMD EPYC).", "Together these used 16 vCPU-minutes."]}}